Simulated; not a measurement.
{"formula": "CaMoO4", "space_group": "I4_1/a", "property": "relaxed structure and formation energy", "method": {"name": "r²SCAN", "program": "dft", "known_error": "On oxides and halides in our tests, it missed measured formation enthalpies by 0.07 eV per atom and volumes by 1% on average. Its competing phases and elements may have used one too. Put on one zero, their energies agreed within 0.13 meV per atom in nine of ten, but about one magnetic run in fifty ended in another state."}, "notes": ["A learned potential took the relaxation's first steps, and DFT finished it. No distortion of lower symmetry was looked for, except any that an order of spins or orbitals brings, so the crystal may be unstable against one.", "The hull is built from a list of measured and predicted phases of these elements, in the same method. Most of those were relaxed by a learned potential and then loosely by DFT, which in a few left the potential's cell as it was.", "In our tests the cohesive energies of 22 transition metals missed by 0.4 eV per atom on average, and a compound carries its elements' errors in proportion.", "The formation energy is relative to fcc Ca, bcc Mo and O₂ molecules.", "In a wide-gap oxide of Ti, V, Nb, Ta, Mo or W, the gap in r²SCAN is typically 0 to 15% below the measured edge of absorption, by our tests."], "values": {"formation_energy_eV_per_atom": -2.755, "energy_above_hull_meV_per_atom": 0, "cohesive_energy_eV_per_atom": 5.93, "band_gap_eV": 3.81, "gap_is_direct": true, "least_direct_gap_eV": 3.81, "density_g_per_cm3": 4.27, "volume_Å3_per_atom": 12.95, "magnetic_order": "none", "dimensions_of_bonding": 3, "is_polar": false, "nearest_neighbours_Å": {"Mo–O": 1.78, "Ca–O": 2.44}, "neighbours": {"Ca": "8 O (4 at 2.44 and 4 at 2.47 Å) [CaO₈ triangular dodecahedron]", "Mo": "4 O at 1.78 Å [MoO₄ tetrahedron, angles 107 to 114°]", "O": "1 Mo at 1.78 Å and 2 Ca at 2.44 and 2.47 Å"}, "shortest_distances_of_other_pairs_Å": {"Ca–Mo": 3.7, "Ca–Ca": 3.86, "Mo–Mo": 3.86}, "lowest_mixture_of_other_formulas": [{"formula": "CaMo2O7", "space_group": "P2_1", "share_of_atoms": 0.667, "formation_energy_eV_per_atom": -2.383, "structure_is_from": "the Materials Project"}, {"formula": "Ca3MoO6", "space_group": "R-3", "share_of_atoms": 0.333, "formation_energy_eV_per_atom": -2.941, "structure_is_from": "Alexandria"}], "energy_above_that_mixture_meV_per_atom": -186}, "measured": ["Measured at 298 K: a = 5.224 Å and c = 11.428 Å (Murai et al., Journal of Mineralogical and Petrological Sciences, 2023; COD 1570754). The relaxed volume is 0.3% smaller. In the measured cell, the relaxed fractional coordinates put every atom within 0.02 Å of its measured place.", "The measured enthalpy of formation is −2.671 eV per atom, at room temperature, taken here to be of the form with space group I4_1/a (quoted by Friedrich et al., arXiv:1811.08952, 2018).", "The measured bulk modulus is 82 ± 7 GPa (quoted by Errandonea et al., arXiv:cond-mat/0504133, 2005).", "The measured pressure of the first change of structure is about 15 GPa, to a monoclinic fergusonite-type structure, by Raman spectroscopy and optical absorption, on a single crystal (Panchal et al., arXiv:1709.09825, 2017).", "The measured melting point is 1753 K (quoted by Fuks et al., International Journal of Molecular Sciences, 2022).", "The measured heat capacity is 19.05 J/(K·mol of atoms), at 298.15 K, by low-temperature calorimetry (quoted by Gamsjäger and Wiessner, Monatshefte für Chemie, 2018).", "The measured standard entropy is 20.37 J/(K·mol of atoms), at 298.15 K, by low-temperature calorimetry (quoted by Gamsjäger and Wiessner, Monatshefte für Chemie, 2018).", "The measured linear thermal expansion is 22.8 × 10⁻⁶/K, along c, from 298 to 1,273 K, by x-ray diffraction (Achary et al., Journal of Physics and Chemistry of Solids, 2006). Expansion usually quickens as a crystal warms, so a value that takes in higher temperatures tends to lie above the one at 300 K.", "The measured linear thermal expansion is 13.5 × 10⁻⁶/K, in the basal plane, from 298 to 1,273 K, by x-ray diffraction (Achary et al., Journal of Physics and Chemistry of Solids, 2006). Expansion usually quickens as a crystal warms, so a value that takes in higher temperatures tends to lie above the one at 300 K.", "The measured thermal conductivity of the lattice is 3.82 W/(m K), along c (quoted by Farley, thesis, 1973).", "The measured thermal conductivity of the lattice is 3.95 W/(m K), in the basal plane (quoted by Farley, thesis, 1973).", "The measured highest Raman-active phonon that isn't an LO mode is 879 cm⁻¹, by Raman scattering, on a single crystal (Frank et al., Crystals, 2019).", "The measured static permittivity is 10.79, by microwave dielectric measurement, on a sintered polycrystal (quoted by Groń et al., Journal of Nanoparticle Research, 2018).", "The measured refractive index is 1.946, for light of 2,000 nm polarised along c, by minimum deviation in a prism, on a single crystal (Bond, Journal of Applied Physics, 1965).", "The measured refractive index is 1.939, for light of 2,000 nm polarised in the basal plane, by minimum deviation in a prism, on a single crystal (Bond, Journal of Applied Physics, 1965).", "The measured quadrupole coupling of its Mo atoms is 2.94 MHz, for ⁹⁵Mo (quoted by Sen et al., The Journal of Physical Chemistry C, 2025).", "The measured isotropic chemical shift of its Ca atoms is 1.1 ppm, relative to aqueous CaCl₂, by NMR (quoted by Steinadler et al., Oxygen, 2022).", "The measured heat of fusion is 17 ± 1 kJ per mole of atoms, at 1750 K (quoted by Smith et al., Journal of the European Ceramic Society, 2021).", "A measured enthalpy of formation is usually for about 298 K, and from the elements in their standard states. It includes zero-point motion and the heat that the compound and its elements take up from 0 K, which a calculated formation energy leaves out.", "Measured: band gap 3.79 eV (tetragonal scheelite, powder, UV-vis diffuse reflectance).", "Measured: band gap 3.87 eV (powder, optical band gap).", "Measured: band gap 4.5 eV (tetragonal scheelite, single crystal, optical absorption).", "Measured: density 4255 kg/m³ (tetragonal 4/m, single crystal).", "Measured: density 4.23 g/cm³ (powellite).", "Measured: formation enthalpy -1546 kJ/mol (298 K, Kubaschewski's thermochemical tables).", "Measured: formation enthalpy -1541.4 kJ/mol (single crystal, 298 K).", "Measured: volume 12.98 Å³/atom (diffraction).", "Measured: volume 12.99 Å³/atom (298 K, diffraction)."], "structure": {"origin_choice": 2, "cell": {"a": 5.226, "c": 11.382}, "sites": [["Ca", "4a", 0, 0.25, 0.125], ["Mo", "4b", 0, 0.25, 0.625], ["O", "16f", 0.1505, 0.0075, 0.7098]], "relaxed_in": "r²SCAN", "before_relaxation": {"source": "a measured one from the Crystallography Open Database", "space_group": "I4_1/a", "origin_choice": 2, "cell": {"a": 5.224, "c": 11.428}, "sites": [["Ca", "4a", 0, 0.25, 0.125], ["Mo", "4b", 0, 0.25, 0.625], ["O", "16f", 0.1481, 0.0066, 0.7094]]}}, "notes_on_the_results": {"notes": ["Through its 8 O, Ca shares edges with 4 Ca, and corners with 8 Mo. Through its 4 O, Mo shares corners with 8 Ca.", "Learned potentials relaxed some other structures of this formula and put them higher, and DFT didn't calculate them, so one may still be lower. The nearest are in space groups I4_1/amd and C2/m, and are estimated to lie about 45 and 70 meV per atom higher.", "The relaxed crystal is itself among the listed phases, one from the Materials Project, and the Materials Project or the COD lists a sample in its space group.", "No moments survive from a start with parallel spins.", "The band gap is direct, at Γ."]}, "run_times": {"relaxation_and_ground_state": ["r²SCAN single point, 2 runs (12 atoms): 5 s (75 k-points, spin-polarised) and 6 s (245 k-points) on 4 vCPUs.", "r²SCAN relaxation (12 atoms, 75 k-points, 5 steps): 3 s on one H100 GPU.", "r²SCAN single point with band energies, 2 runs (12 atoms, 75 k-points): 3 s (bands at 3 k-points) and 7 s (bands at 80 k-points) on 4 vCPUs (AMD EPYC).", "Together these used 84 vCPU-seconds and 3 s of an H100."]}}